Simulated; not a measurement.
{"formula": "Y8Te4Se3S", "space_group": "R-3m", "property": "orbital make-up of the electronic states", "method": {"name": "r²SCAN+rVV10, with Löwdin's projections of the states", "program": "our DFT code", "known_error": "In our tests on 61 crystals, our DFT code and VASP agreed within 0.05 eV on a centre and 1 point on a share nine times in ten, but another choice of orbitals often changes a share by 10 to 60% of itself, and typically moves a centre by 0.1 eV, or by 0.3 for an early metal's d and 0.7 for a metal's p."}, "notes": ["Our DFT code projects the states on free atoms' orbitals, made orthogonal by Löwdin's method, and our own script averages over energy, so counts and shares are approximate.", "A shell's centre is the mean energy of the middle 80% of its filled states, over all its element's atoms, and its marks are the means around their 10% and 90% points. Its count includes its share of the bonds, so a formally empty shell has one too.", "Energies are from the Fermi level, and states are counted down to −17 eV. A shell may have gaps between its marks, so its centre is a mean and needn't be a level. Weight in a distant band can pull a mark far out, and the centre too.", "Densities of states are of both spins, and are converged to about 5%, except beside narrow peaks and in dips. Those at the Fermi level are averaged over about 0.1 eV, so beside a steep edge they take in its tail.", "The rest of the states lies in shells that aren't named, such as most elements' outer s, or in no orbital, as between the atoms. Most metals' empty p shells aren't projected on, so their neighbours' counts and shares take in part of that weight.", "The d shell of Y is wide enough to take in part of the neighbours' states, so its weight in the filled states and at the Fermi level can be too high.", "These states are calculated without spin–orbit coupling, which would split Se 4p and Te 5p."], "structure": {"cell": {"a": 8.31, "c": 20.818}, "sites": [["Y", "6c", 0, 0, 0.2384], ["Y", "18h", 0.1593, 0.8407, 0.5698], ["Te", "3a", 0, 0, 0], ["Te", "9e", 0.5, 0, 0], ["Se", "9d", 0.5, 0, 0.5], ["S", "3b", 0, 0, 0.5]], "relaxed_in": "r²SCAN+rVV10", "starting_structure": "a calculated one from the Alexandria database"}, "values": {"filled_shells": {"Y 4d": {"electrons_per_atom": 2.2, "centre_eV": null, "lower_mark_eV": null, "upper_mark_eV": -0.4}, "Te 5s": {"electrons_per_atom": 1.6, "centre_eV": -12.67, "lower_mark_eV": -13.0, "upper_mark_eV": -12.1}, "Te 5p": {"electrons_per_atom": 4.6, "centre_eV": -4.25, "lower_mark_eV": -5.7, "upper_mark_eV": -3.0}, "Se 4p": {"electrons_per_atom": 4.5, "centre_eV": -5.42, "lower_mark_eV": -6.4, "upper_mark_eV": -4.3}, "S 3p": {"electrons_per_atom": 4.5, "centre_eV": -5.78, "lower_mark_eV": -6.5, "upper_mark_eV": -4.9}}, "states_at_the_fermi_level_per_eV_per_atom": 0.32, "mean_states_per_eV_per_atom_in_ranges_from_the_fermi_level": {"−1.5 to 0 eV": 0.31, "−0.3 to 0 eV": 0.33, "0 to 0.3 eV": 0.44, "0 to 1.5 eV": 0.67}, "shares_at_the_fermi_level_percent": {"Y 4d": 86, "Te 5p": 4, "Se 4p": 2, "the rest": 7}, "states_at_the_fermi_level_per_eV_per_atom_of_its_element": {"Y 4d": 0.55, "Te 5s": 0.005, "Te 5p": 0.055, "Se 4p": 0.032, "S 3p": 0.021}}, "ground_state": {"method": "r²SCAN+rVV10", "program": "our DFT code", "energy_above_hull_meV_per_atom": 39, "magnetic_order": "none"}, "notes_on_the_results": {"notes": ["Part of Y 4d lies far down, among the s bands, which pull its lower mark down to −9.9 eV, and can pull its centre too, which comes out at −3.52 eV, so neither is given as a value.", "Within 1.5 eV of the Fermi level the density of states, per eV and atom and averaged over about 0.1 eV, is highest (1.05) at the upper end of that range. Within 1.5 eV of the Fermi level it is lowest (0.13) at the lower end of that range."]}, "run_times": {"this_property": ["Our DFT code, r²SCAN+rVV10 single point with density of states (16 atoms, 5×5×5 k-mesh, 10×10×10 k-mesh for the density of states): 66 s on 16 vCPUs (Intel Xeon)."]}}